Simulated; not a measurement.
{"formula": "HfRh4Zn2In", "space_group": "P4/mmm", "property": "orbital make-up of the electronic states", "method": {"name": "r²SCAN, with Löwdin's projections of the states", "program": "our DFT code", "known_error": "In our tests on 61 crystals, our DFT code and VASP agreed within 0.05 eV on a centre and 1 point on a share nine times in ten, but another choice of orbitals often changes a share by 10 to 60% of itself, and typically moves a centre by 0.1 eV, or by 0.3 for an early metal's d and 0.7 for a metal's p."}, "notes": ["Our DFT code projects the states on free atoms' orbitals, made orthogonal by Löwdin's method, and our own script averages over energy, so counts and shares are approximate.", "A shell's centre is the mean energy of the middle 80% of its filled states, over all its element's atoms, and its marks are the means around their 10% and 90% points. Its count includes its share of the bonds, so a formally empty shell has one too.", "In our tests against measurement (in arXiv:1505.05245 and arXiv:2007.11150), r²SCAN put the d states of Zn and Cd 1.6 to 3.2 eV too high.", "Energies are from the Fermi level, and states are counted down to −12 eV, or −17 for Hf 5d, Zn 3d, In 5s and In 5p. A shell may have gaps between its marks, so its centre is a mean and needn't be a level. Weight in a distant band can pull a mark far out, and the centre too.", "Densities of states are of both spins, and are converged to about 5%, except beside narrow peaks and in dips. Those at the Fermi level are averaged over about 0.1 eV, so beside a steep edge they take in its tail.", "The rest of the states lies in shells that aren't named, such as most elements' outer s, or in no orbital, as between the atoms. Most metals' empty p shells aren't projected on, so their neighbours' counts and shares take in part of that weight.", "These states are calculated without spin–orbit coupling, which would split Hf 5d and In 5p."], "structure": {"cell": {"a": 4.375, "c": 6.26}, "sites": [["Hf", "1a", 0, 0, 0], ["Rh", "4i", 0, 0.5, 0.2498], ["Zn", "1b", 0, 0, 0.5], ["Zn", "1c", 0.5, 0.5, 0], ["In", "1d", 0.5, 0.5, 0.5]], "relaxed_in": "r²SCAN", "starting_structure": "a calculated one from the Open Quantum Materials Database"}, "values": {"filled_shells": {"Hf 5d": {"electrons_per_atom": 2.9, "centre_eV": -3.18, "lower_mark_eV": -5.7, "upper_mark_eV": -1.1}, "Rh 4d": {"electrons_per_atom": 8.5, "centre_eV": -2.47, "lower_mark_eV": -4.5, "upper_mark_eV": -1.1}, "Zn 3d": {"electrons_per_atom": 10.0, "centre_eV": -7.08, "lower_mark_eV": -7.2, "upper_mark_eV": -6.5}, "In 5s": {"electrons_per_atom": 1.1, "centre_eV": -6.7, "lower_mark_eV": -8.6, "upper_mark_eV": -3.1}, "In 5p": {"electrons_per_atom": 2.4, "centre_eV": -3.73, "lower_mark_eV": -6.8, "upper_mark_eV": -1.0}}, "states_at_the_fermi_level_per_eV_per_atom": 0.18, "mean_states_per_eV_per_atom_in_ranges_from_the_fermi_level": {"−1.5 to 0 eV": 0.79, "−0.3 to 0 eV": 0.27, "0 to 0.3 eV": 0.15, "0 to 1.5 eV": 0.36}, "shares_at_the_fermi_level_percent": {"Rh 4d": 56, "Hf 5d": 12, "In 5p": 9, "Zn 3d": 1, "In 5s": 1, "the rest": 21}, "states_at_the_fermi_level_per_eV_per_atom_of_its_element": {"Hf 5d": 0.18, "Rh 4d": 0.21, "Zn 3d": 0.005, "In 5s": 0.008, "In 5p": 0.14}}, "ground_state": {"method": "r²SCAN", "program": "our DFT code", "energy_above_hull_meV_per_atom": 0, "magnetic_order": "none"}, "notes_on_the_results": {"notes": ["Within 1.5 eV of the Fermi level the density of states, per eV and atom and averaged over about 0.1 eV, is highest (1.73) at −1.25 eV. Within 1.5 eV of the Fermi level it is lowest (0.14) at +0.10 eV."]}, "run_times": {"this_property": ["Our DFT code, r²SCAN single point with density of states (8 atoms, 384 k-points, 2,475-point k-mesh for the density of states): 18 s on 16 vCPUs (AMD EPYC)."]}}